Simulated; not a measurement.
{"formula": "CaGe(SO4)3", "space_group": "R3c", "property": "phonon spectrum", "method": {"name": "harmonic phonons by finite displacements in r²SCAN", "program": "The DFT code for the forces and phonopy 4.13 for the interpolation, with our own scripts for the force constants and sums", "known_error": "In our tests of r²SCAN on insulators without moments, the highest optical frequency at Γ, without any longitudinal shift, was typically 1.3% from the measured one (91 crystals) and the entropy at 298 K 1.2% (62), with nine in ten within about 6 and 4%, but one soft polar mode was 30% too low."}, "notes": ["The force constants are from frozen waves at 4 distinct wavevectors, on a superlattice that is at least 16 Å across.", "The LO–TO splitting is from Born charges and ε∞ found by perturbation theory with r²SCAN.", "The sums over the modes are given whether or not the crystal survives to each temperature, and leave out anharmonicity and thermal expansion.", "An instability between the calculated wavevectors could be missed, as could a weak one to a uniform strain.", "The Debye temperature is that of a Debye spectrum with the same mean frequency, and can lie far from the usual one, which rests on the sound waves.", "The dispersion's lines are in the reciprocal axes of the conventional cell, and run from Γ up to the wave that doubles the primitive cell. A point with * is interpolated, which is least sure for the lowest branches, and can make a real mode imaginary. At ζ = 0 the longitudinal modes have their shift for that direction. Only the lowest and the highest modes are listed, and … stands for the rest.", "Wavevectors q are in the reciprocal axes of the conventional cell.", "The remaining notes are on the crystal's structure and ground state.", "The gap in r²SCAN is typically 20 to 30% too narrow, by our tests."], "caution": "The crystal's structure or ground state is in some doubt; see the notes after the results.", "structure": {"cell": {"a": 8.476, "c": 21.963}, "sites": [["Ca", "6a", 0, 0, -0.001], ["Ge", "6a", 0, 0, 0.2189], ["S", "18b", 0.0976, 0.3621, 0.2888], ["O", "18b", 0.0347, 0.2869, 0.9809], ["O", "18b", 0.1233, 0.2034, 0.2712], ["O", "18b", 0.1349, 0.482, 0.238], ["O", "18b", 0.2439, 0.4512, 0.3381]], "relaxed_in": "r²SCAN", "starting_structure": "a calculated one from the Materials Project"}, "values": {"has_imaginary_modes": false, "highest_frequency_cm-1": 1378, "optical_frequencies_at_gamma_cm-1": [76, 76, 84, 102, 102, 119, 124, 124, 128, 132, 144, 144, 154, 154, 163, 163, 166, 166, 182, 186, 187, 187, 200, 200, 202, 205, 211, 211, 218, 219, 255, 255, 259, 268, 268, 270, 283, 283, 289, 348, 348, 396, 396, 407, 416, 421, 421, 435, 435, 435, 445, 482, 482, 484, 489, 489, 494, 564, 564, 570, 577, 577, 586, 592, 592, 607, 608, 608, 608, 660, 672, 672, 680, 682, 682, 854, 854, 922, 922, 923, 971, 974, 974, 986, 986, 1034, 1121, 1192, 1192, 1192, 1204, 1204, 1246, 1286, 1286, 1304, 1312, 1312, 1378], "frequencies_at_zone_boundary_cm-1": {"q = (0, 1/2, 1)": [49, 63, 72, 72, 86, 88, 102, 104, 107, 113, 116, 117, 123, 135, 139, 150, 153, 155, 168, 169, 175, 175, 181, 181, 192, 199, 200, 206, 213, 214, 215, 222, 228, 249, 260, 265, 266, 272, 273, 289, 292, 312, 350, 382, 390, 404, 407, 410, 421, 422, 428, 428, 432, 439, 483, 483, 487, 488, 490, 493, 565, 570, 573, 577, 579, 580, 595, 602, 602, 605, 607, 609, 664, 669, 674, 681, 684, 688, 854, 915, 918, 923, 954, 960, 972, 984, 990, 996, 1055, 1082, 1192, 1200, 1205, 1212, 1220, 1230, 1290, 1298, 1302, 1312, 1353, 1367], "q = (1/2, 0, 1/2)": [69, 69, 78, 78, 88, 88, 99, 99, 112, 112, 124, 124, 132, 132, 139, 139, 157, 157, 164, 164, 172, 172, 181, 181, 195, 195, 206, 206, 218, 218, 228, 228, 235, 235, 250, 250, 269, 269, 272, 272, 292, 292, 381, 381, 391, 391, 407, 407, 425, 425, 431, 431, 438, 438, 481, 481, 487, 487, 493, 493, 566, 566, 574, 574, 582, 582, 596, 596, 604, 604, 609, 609, 668, 668, 677, 677, 685, 685, 889, 889, 892, 892, 964, 964, 980, 980, 997, 997, 1077, 1077, 1192, 1192, 1212, 1212, 1226, 1226, 1291, 1291, 1305, 1305, 1362, 1362], "q = (0, 0, 3/2)": [81, 81, 81, 81, 84, 84, 109, 109, 109, 109, 121, 121, 132, 132, 132, 132, 158, 158, 168, 168, 168, 168, 190, 190, 198, 198, 198, 198, 210, 210, 238, 238, 238, 238, 244, 244, 266, 266, 266, 266, 305, 305, 384, 384, 384, 384, 420, 420, 420, 420, 426, 426, 443, 443, 485, 485, 485, 485, 490, 490, 571, 571, 571, 571, 580, 580, 599, 599, 599, 599, 608, 608, 671, 671, 678, 678, 678, 678, 891, 891, 891, 891, 980, 980, 980, 980, 980, 980, 1079, 1079, 1198, 1198, 1198, 1198, 1224, 1224, 1300, 1300, 1300, 1300, 1368, 1368]}, "dispersion_cm-1": {"(ζ, 0, 0)": {"ζ = 0": [0, 0, 0, 76, 76, 83, 102, 102, 119, 124, 124, 128, 132, 144, 144, 154, 155, 163, 163, 166, "…", 1292, 1304, 1312, 1338, 1378], "ζ = 3/4*": [40, 70, 78, 84, 87, 89, 102, 104, 111, 116, 117, 126, 126, 135, 136, "…", 1299, 1302, 1307, 1359, 1369], "ζ = 3/2": [49, 63, 72, 72, 86, 88, 102, 104, 107, 113, 116, 117, 123, 135, 139, "…", 1298, 1302, 1312, 1353, 1367]}, "(ζ, ζ, 0)": {"ζ = 0": [0, 0, 0, 76, 76, 83, 102, 102, 119, 124, 124, 128, 132, 144, 144, 154, 155, 163, 163, 166, "…", 1292, 1304, 1312, 1338, 1378], "ζ = 1/3*": [58, 63, 77, 83, 84, 88, 100, 104, 105, 111, 122, 124, 128, 132, 139, "…", 1295, 1304, 1307, 1361, 1361], "ζ = 1/2": [49, 63, 72, 72, 86, 88, 102, 104, 107, 113, 116, 117, 123, 135, 139, "…", 1298, 1302, 1312, 1353, 1367]}, "(0, 0, ζ)": {"ζ = 0": [0, 0, 0, 76, 76, 83, 102, 102, 119, 124, 124, 128, 132, 144, 144, 154, 154, 163, 163, 166, 166, 182, 187, 187, 187, "…", 1247, 1286, 1286, 1312, 1312, 1355, 1378], "ζ = 3/4*": [47, 47, 53, 82, 82, 87, 105, 105, 118, 118, 122, 127, 130, 132, 132, 151, 151, 158, 158, 177, 177, 184, 185, 185, "…", 1241, 1290, 1290, 1309, 1309, 1359, 1375], "ζ = 3/2": [81, 81, 81, 81, 84, 84, 109, 109, 109, 109, 121, 121, 132, 132, 132, 132, 158, 158, 168, 168, 168, 168, 190, 190, 198, 198, 198, 198, 210, 210, 238, 238, 238, 238, 244, 244, 266, 266, 266, 266, 305, 305, 384, 384, 384, 384, "…", 1079, 1079, 1198, 1198, 1198, 1198, 1224, 1224, 1300, 1300, 1300, 1300, 1368, 1368]}}, "density_of_states": {"bin_width_cm-1": 100, "percent_of_modes": [7, 19, 15, 4, 14, 8, 10, 0, 2, 7, 2, 2, 6, 4]}, "mean_frequency_cm-1": 521, "mean_frequency_by_element_cm-1": {"Ca": 228, "Ge": 266, "S": 696, "O": 522}, "debye_temperature_of_the_mean_frequency_K": 999, "widest_gap_cm-1": 165, "branch_groups": [{"branches": 42, "range_cm-1": [0, 315], "kinetic_energy_percent": {"O": 62, "Ca": 14, "S": 13, "Ge": 11}}, {"branches": 12, "range_cm-1": [348, 451], "kinetic_energy_percent": {"O": 89}}, {"branches": 6, "range_cm-1": [481, 495], "kinetic_energy_percent": {"O": 96}}, {"branches": 6, "range_cm-1": [564, 586], "kinetic_energy_percent": {"O": 74, "S": 25}}, {"branches": 6, "range_cm-1": [592, 611], "kinetic_energy_percent": {"O": 69, "S": 29}}, {"branches": 6, "range_cm-1": [660, 689], "kinetic_energy_percent": {"O": 73, "S": 25}}, {"branches": 4, "range_cm-1": [854, 923], "kinetic_energy_percent": {"O": 60, "S": 39}}, {"branches": 6, "range_cm-1": [949, 1021], "kinetic_energy_percent": {"O": 83, "S": 17}}, {"branches": 2, "range_cm-1": [1034, 1121], "kinetic_energy_percent": {"O": 75, "S": 25}}, {"branches": 6, "range_cm-1": [1190, 1247], "kinetic_energy_percent": {"O": 69, "S": 31}}, {"branches": 4, "range_cm-1": [1286, 1312], "kinetic_energy_percent": {"O": 58, "S": 42}}, {"branches": 2, "range_cm-1": [1339, 1378], "kinetic_energy_percent": {"O": 58, "S": 42}}], "zero_point_energy_meV_per_atom": 96.8, "vibrational_free_energy_meV_per_atom": {"50 K": 97, "100 K": 95, "200 K": 87, "298 K": 74, "600 K": 1, "1000 K": -146}, "vibrational_entropy_J_per_K_mol_atoms": {"50 K": 1.2, "100 K": 4.3, "200 K": 10.7, "298 K": 16.3, "600 K": 29.3, "1000 K": 40.8}, "isochoric_heat_capacity_J_per_K_mol_atoms": {"50 K": 2.6, "100 K": 6.6, "200 K": 12.2, "298 K": 15.8, "600 K": 21.1, "1000 K": 23.3}, "isochoric_specific_heat_at_298_K_J_per_g_K": 0.668, "mean_on_site_force_constant_N_per_m": {"Ca": 146, "Ge": 387, "S": 1260, "O": 385}, "rms_displacement_along_one_axis_at_298_K_Å": {"Ca": 0.094, "Ge": 0.07, "S": 0.077, "O": 0.113}, "rms_displacement_along_one_axis_at_0_K_Å": {"Ca": 0.049, "Ge": 0.035, "S": 0.04, "O": 0.063}, "rms_displacement_by_axis_at_298_K_Å": {"Ca": {"c": 0.099, "perpendicular to c": 0.092}, "Ge": {"c": 0.071, "perpendicular to c": 0.07}, "S": {"c": 0.08, "perpendicular to c": 0.075}, "O": {"c": 0.119, "perpendicular to c": 0.111}}}, "ground_state": {"method": "r²SCAN", "program": "dft", "energy_above_hull_meV_per_atom": 4, "magnetic_order": "none"}, "notes_on_the_results": {"notes": ["The optical frequencies at Γ are without the shift of the longitudinal modes, which takes none above the highest.", "The zone's boundary is listed only where a wave doubles the cell. The softest mode there has 56% of its kinetic energy on O, 18% on S and 17% on Ge. O moves furthest.", "The remaining notes are on the crystal's structure and ground state.", "The crystal's relaxation moved far from the starting structure."]}, "run_times": {"this_property": ["r²SCAN single point (34 atoms, 4×4×4 k-mesh): 52 s on 4 vCPUs (Intel Xeon).", "r²SCAN single point, 153 runs: from 14 s (34 atoms, 4×4×4 k-mesh) to 1.8 min (68 atoms, 32 k-points) on 16 vCPUs, summing to 97 min.", "r²SCAN DFPT permittivity and Born charges with their ground state (34 atoms, 3×3×3 k-mesh, further k-points of its own for the field's response): 27 s on 16 vCPUs (AMD EPYC).", "phonopy, phonon spectrum and thermal properties from given force constants (34 atoms): 10 s on 4 vCPUs (AMD EPYC).", "phonopy, phonon density of states from given force constants (34 atoms): 5 s on 4 vCPUs (AMD EPYC).", "phonopy, phonon dispersion from given force constants (34 atoms): 2 s on 4 vCPUs (AMD EPYC).", "Together these used 26 vCPU-hours."]}}